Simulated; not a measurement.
{"formula": "FeTaO4", "space_group": "Pnc2", "property": "effective masses", "method": {"name": "r²SCAN+U without spin–orbit coupling or phonons, as the bare bands' conductivity masses, averaged over each edge's carriers at 300 K", "program": "The DFT code and BoltzTraP2 26.3.1"}, "notes": ["A carrier's mass is the harmonic mean over directions.", "The distance to the next band is the least at one k-point, among the states within 0.1 eV of the edge.", "The moments are held in their order, which a real crystal may have lost at 300 K. Another order, even of nearly the same energy, can halve or double a heavy mass.", "Values are capped at 50 mₑ. A heavier mass is only rough, and the interpolation's noise can make it far too light.", "These masses can depend strongly on the U, and with the same U two codes differed by a quarter in one of our tests. Real carriers in such a crystal may hop as small polarons, which are left out.", "Coordinates of k are in the reciprocal axes of the conventional cell.", "The remaining notes are on the crystal's structure and ground state.", "In our tests on oxides, the gap in r²SCAN with a U missed measured ones by 0.5 eV on average, and was about as often too wide as too narrow.", "r²SCAN+U can choose the wrong magnetic order, or give one to a crystal that really has none."], "caution": "Some of these results are doubtful; see the notes after them.", "structure": {"cell": {"a": 5.005, "b": 4.666, "c": 5.624}, "sites": [["Fe", "2a", 0, 0, 0], ["Ta", "2b", 0.5, 0, 0.3474], ["O", "4c", 0.1775, 0.2245, 0.2809], ["O", "4c", 0.3361, 0.7297, 0.5546]], "relaxed_in": "r²SCAN+U (U = 2.5 eV on Fe)", "starting_structure": "a calculated one from the Alexandria database"}, "values": {"electron_mass_mₑ": 11, "electron_masses_by_direction_mₑ": {"along b": 4.6, "along a": 21, "along c": "over 50"}, "electron_density_of_states_mass_mₑ": 18, "effective_density_of_conduction_states_at_300_K_per_cm3": 1.8e+21, "conduction_bottom_at": "near k = (0.2, 0.06, 0.5)", "distance_to_the_next_conduction_band_of_its_spin_eV": 0.0, "hole_mass_mₑ": 2.0, "hole_masses_by_direction_mₑ": {"along c": 1.1, "along a": 2.7, "along b": 3.3}, "hole_density_of_states_mass_mₑ": 3.5, "effective_density_of_valence_states_at_300_K_per_cm3": 1.6e+20, "valence_top_at": "near k = (0.2, 0.24, 0)", "distance_to_the_next_valence_band_of_its_spin_eV": 0.21}, "ground_state": {"method": "r²SCAN+U", "program": "dft", "energy_above_hull_meV_per_atom": 13, "magnetic_order": "antiferromagnetic"}, "notes_on_the_results": {"notes": ["The conduction band comes within 0.02 eV of its bottom at a point near k = (0.19, 0.07, 0.5) too.", "Electrons, whose edge lies at a point near k = (0.2, 0.06, 0.5): 4.63 mₑ along b, 20.6 along a and 52 along c, with a harmonic mean of 10.6. Their band comes within 0.02 eV of that edge at a point near k = (0.19, 0.07, 0.5). Their density-of-states mass, with all bands and valleys, is 17.6 mₑ. At the edge's own wavevector, the next band of its spin lies 0.14 eV higher. Among the states within 0.1 eV of the edge, that vertical distance falls to zero.", "The remaining notes are on the crystal's structure and ground state.", "The crystal lies 13 meV per atom above another structure of this formula, one from the Materials Project in space group P2/c."], "on_the_method": {"known_error": "We have no test on magnets or on bands as narrow as its electrons', whose masses depend strongly on the functional and the U, and whose real carriers often hop as small polarons."}}, "run_times": {"this_property": ["r²SCAN+U single point with band energies, 6 runs (12 atoms, 300 k-points, spin-polarised): from 13 s (bands at 2 k-points) to 42 s (bands at 320 k-points) on 16 vCPUs (AMD EPYC), summing to 3.0 min.", "BoltzTraP2, band interpolation and Boltzmann transport (12 atoms, 14 bands, 637 irreducible k-points): 20 s on 4 vCPUs (AMD EPYC).", "Together these used 49 vCPU-minutes."]}}